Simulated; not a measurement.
{"formula": "Ca2NpF8", "space_group": "I4/mmm", "property": "effective masses", "method": {"name": "r²SCAN without spin–orbit coupling or phonons, as the bare bands' conductivity masses, averaged over each edge's carriers at 300 K", "program": "The DFT code and BoltzTraP2 26.3.1"}, "notes": ["A carrier's mass is the harmonic mean over directions.", "The distance to the next band is the least at one k-point, among the states within 0.1 eV of the edge.", "A density-of-states mass is that of one band with both spins which would hold as many carriers.", "The moments are held in their order, which a real crystal may have lost at 300 K. Another order, even of nearly the same energy, can halve or double a heavy mass.", "Values are capped at 50 mₑ. A heavier mass is only rough, and the interpolation's noise can make it far too light.", "In reality an actinide's 5f bands are much changed by spin–orbit coupling and by correlation, which are left out, so the figures for any edge that is made of them are only a rough guide.", "Coordinates of k are in the reciprocal axes of the conventional cell.", "The remaining notes are on the crystal's structure and ground state.", "A partly filled 5f shell has several states in r²SCAN, and a calculation can end in one that is up to 0.1 eV per atom above the lowest, with another gap and another ranking of the magnetic orders.", "The ground state's moments on neptunium are the spins alone, without the orbital moments that spin–orbit coupling brings. The real moments on neptunium, and their order, may be quite different, or they may vanish.", "r²SCAN puts the filled 5f levels of neptunium too high and the empty ones too low, so the real gap may be much wider than r²SCAN's, as it was by 1.5 to 2 eV in our tests of three dioxides.", "With spin–orbit coupling a gap in r²SCAN is usually too narrow, so it needn't be nearer the real one than the gap without.", "r²SCAN can choose the wrong magnetic order, or give one to a crystal that really has none."], "caution": "Some of these results are doubtful; see the notes after them.", "values": {"electron_mass_mₑ": "over 50", "electron_masses_by_direction_mₑ": {"in the ab plane": "over 50", "along c": "over 50"}, "electron_density_of_states_mass_mₑ": 16, "effective_density_of_conduction_states_at_300_K_per_cm3": 1.7e+21, "conduction_bottom_at": "zone-boundary point k = (0, 0, 1)", "distance_to_the_next_conduction_band_of_its_spin_eV": 0.04, "distance_to_the_conduction_bottom_of_the_other_spin_eV": 1.03, "hole_mass_mₑ": "over 50", "hole_masses_by_direction_mₑ": {"in the ab plane": "over 50", "along c": "over 50"}, "hole_density_of_states_mass_mₑ": 33, "effective_density_of_valence_states_at_300_K_per_cm3": 4.7e+21, "valence_top_at": "zone-boundary point k = (0.5, 0.5, 0)", "distance_to_the_next_valence_band_of_its_spin_eV": 0.0, "distance_to_the_valence_top_of_the_other_spin_eV": 2.56}, "structure": {"cell": {"a": 5.518, "c": 10.789}, "sites": [["Ca", "4d", 0, 0.5, 0.25], ["Np", "2a", 0, 0, 0], ["F", "16m", 0.2317, 0.2317, 0.1273]], "relaxed_in": "r²SCAN", "starting_structure": "a calculated one, made by putting other elements into a structure from the Materials Project or the Crystallography Open Database and relaxing it with the learned potential PET-OMat"}, "ground_state": {"method": "r²SCAN", "program": "dft", "energy_above_hull_meV_per_atom": 50, "magnetic_order": "ferromagnetic", "kind_of_order_is_decided_in_this_method": false}, "notes_on_the_results": {"notes": ["Electrons, whose edge lies at the zone-boundary point k = (0, 0, 1): 100 mₑ in the ab plane and 64 along c, with a harmonic mean of 85. Their density-of-states mass, that of one band with both spins which would hold as many carriers as all their valleys do, is 16.4 mₑ. At the edge's own wavevector, the next band of its spin lies 0.15 eV higher. Among the states within 0.1 eV of the edge, that vertical distance falls to about 0.04 eV. The other spin's edge lies about 1.03 eV higher.", "Holes, whose edge lies at the zone-boundary point k = (0.5, 0.5, 0): 110 mₑ in the ab plane and 150 along c, with a harmonic mean of 120. Their density-of-states mass, that of one band with both spins which would hold as many carriers as all their valleys do, is 32.8 mₑ. At the edge's own wavevector, the next band of its spin lies 0.03 eV lower. Among the states within 0.1 eV of the edge, that vertical distance falls to zero. The other spin's edge lies about 2.56 eV lower.", "The gap of these bands, 1.71 eV, is well under HSE06's, 4.08, so their edges may be other states than the real ones, or have other shapes.", "The remaining notes are on the crystal's structure and ground state.", "The magnetic order is undecided, since the lowest states are too close to rank with confidence."], "on_the_method": {"known_error": "We have no test on magnets or on bands as narrow as its electrons' and holes', whose masses depend strongly on the functional, and whose real carriers often hop as small polarons."}}, "run_times": {"this_property": ["r²SCAN single point with band energies, 4 runs (11 atoms, 256 k-points, spin-polarised): from 17 s (bands at 46 k-points) to 41 s (bands at 320 k-points) on 16 vCPUs (Intel Xeon), summing to 1.8 min.", "BoltzTraP2, band interpolation and Boltzmann transport (11 atoms, 6 bands, 46 irreducible k-points): 7 s on 4 vCPUs (Intel Xeon).", "Together these used 30 vCPU-minutes."]}}